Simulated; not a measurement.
{"formula": "CaLu2S4", "space_group": "Pnma", "property": "electric field gradients and quadrupole couplings", "method": {"name": "r²SCAN", "program": "dft", "known_error": "In our tests on 74 crystals, 83 quadrupole couplings of various elements lay typically 10% from the measured ones, and within 25% four times in five, though small ones can be far off."}, "notes": ["The gradients are for atoms at rest. Vzz is the tensor's principal value of largest size. A coupling is the size of eQVzz/h, for the isotope's tabulated quadrupole moment Q (Stone, IAEA, INDC(NDS)-0833, 2021). A site's number counts its element's sites in the structure's order.", "Spin–orbit coupling is left out, which can move the gradients at and beside Lu. In our tests it moved some heavy elements' by next to nothing, and Bi's in Bi₂Se₃ by over half.", "The remaining notes are on the crystal's structure and ground state.", "The gap in r²SCAN is typically 20 to 30% too narrow, by our tests."], "caution": "The crystal's structure or ground state is in some doubt; see the notes after the results.", "structure": {"cell": {"a": 12.756, "b": 3.824, "c": 12.949}, "sites": [["Ca", "4c", 0.1309, 0.25, 0.0841], ["Lu", "4c", 0.3522, 0.25, 0.2983], ["Lu", "4c", 0.3934, 0.25, 0.9179], ["S", "4c", 0.0317, 0.25, 0.8815], ["S", "4c", 0.2414, 0.25, 0.4739], ["S", "4c", 0.2833, 0.25, 0.7393], ["S", "4c", 0.4661, 0.25, 0.1186]], "relaxed_in": "r²SCAN", "starting_structure": "a measured one from the Crystallography Open Database"}, "values": {"sites": {"Ca": {"Vzz_1e21_V_per_m2": -0.69, "asymmetry": 0.67, "isotope": "43Ca", "quadrupole_coupling_size_MHz": 0.682, "highest_NQR_line_MHz": 0.139}, "Lu1": {"Vzz_1e21_V_per_m2": 4.66, "asymmetry": 0.57, "isotope": "175Lu", "quadrupole_coupling_size_MHz": 394, "highest_NQR_line_MHz": 81.5}, "Lu2": {"Vzz_1e21_V_per_m2": 7.69, "asymmetry": 0.17, "isotope": "175Lu", "quadrupole_coupling_size_MHz": 649, "highest_NQR_line_MHz": 139}, "S1": {"Vzz_1e21_V_per_m2": -1.6, "asymmetry": 0.53, "Vzz_axis": "towards a neighbouring Ca", "isotope": "33S", "quadrupole_coupling_size_MHz": 2.69, "highest_NQR_line_MHz": 1.41}, "S2": {"Vzz_1e21_V_per_m2": -1.71, "asymmetry": 0.06, "Vzz_axis": "towards a neighbouring Lu", "isotope": "33S", "quadrupole_coupling_size_MHz": 2.87, "highest_NQR_line_MHz": 1.44}, "S3": {"Vzz_1e21_V_per_m2": 0.98, "asymmetry": 0.27, "Vzz_axis": "along b", "isotope": "33S", "quadrupole_coupling_size_MHz": 1.65, "highest_NQR_line_MHz": 0.836}, "S4": {"Vzz_1e21_V_per_m2": -1.93, "asymmetry": 0.48, "Vzz_axis": "along b", "isotope": "33S", "quadrupole_coupling_size_MHz": 3.25, "highest_NQR_line_MHz": 1.69}}}, "ground_state": {"method": "r²SCAN", "program": "dft", "energy_above_hull_meV_per_atom": 0, "magnetic_order": "none"}, "notes_on_the_results": {"notes": ["By Löwdin's projections, S1's p orbital along the axis of Vzz holds 1.65 electrons, and the two across it 1.61 each on average; S2's p orbital along the axis of Vzz holds 1.62 electrons, and the two across it 1.60 each on average; S4's p orbital along the axis of Vzz holds 1.62 electrons, and the two across it 1.59 each on average. These counts move charge from anions to cations, so they compare only between sites with like neighbours, and to about 0.03 electron. In our tests an imbalance of under 0.2 electron followed the gradient poorly.", "The remaining notes are on the crystal's structure and ground state.", "Learned potentials relaxed some other structures of this formula and put them higher, and DFT didn't calculate them, so one may still be lower."]}, "run_times": {"this_property": ["r²SCAN single point with electric field gradients (28 atoms, 56 k-points): 19 s on 16 vCPUs (AMD EPYC).", "r²SCAN single point (28 atoms, 56 k-points): 32 s on 16 vCPUs (AMD EPYC).", "Together these used 14 vCPU-minutes."]}}